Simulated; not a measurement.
{"material": "Fm-3m LaS(100) on I4/mmm NbPd₃(001)", "family": "joints between two conductors", "design": {"substrate": "NbPd3", "film": "LaS", "fit": 1}, "method": "One abrupt interface between two stoichiometric slabs in vacuum, at 0 K, with the film strained to the substrate. Indices are on the axes of each space group's standard setting. Each crystal was relaxed beforehand in r²SCAN+rVV10 in VASP. The learned potential PET-MAD ranked its faces and endings, and with D3 chose the arrangement, and but for magnetic metals and some other magnets set the film's thinning and inner displacements and each slab's far face, which DFT holds as they are. r²SCAN+rVV10 in our DFT code (PAW, 480 eV, dipole correction) relaxed up to 6 Å on each side of the interface, and the same atoms of each slab alone, for up to three pairs of endings. The values are those of the pair with the highest work of separation less the cost of its two cuts, which is the potential's less what the bare slabs gain in DFT.", "check_against_measurements": {"summary": "The works were compared with published values for 30 pairs. The 6 pairs of solid elements, whose values rest on estimated surface energies, were 0.27 J/m² off (root mean square), but the 24 of a metal on a carbide, nitride or boride, mostly measured as liquid drops and then raised by 28% (the median by which the solid metals' calculated surface energies exceed their liquids' measured surface tensions), were 1.3 J/m² too high on average, and their differences hardly beat predicting none (1.15 against 1.26 J/m²). The work functions of 41 faces, nearly all of elements, were 0.31 eV off, and 0.11 eV too low on average. Works between other compounds, and the distance, are unchecked. About a fifth of the library was added after this comparison: most of its magnets, ordered alloys and semimetals, every crystal of over 24 atoms, and those with Pr, Nd or a noble gas.", "properties": {"work of separation": {"bar": "missed, with an error in a change of 1.18 J/m², against a bar of 0.45 and 1.44 for predicting no change", "least_change_taken_as_resolved": "1.45 J/m²"}, "contact potential": {"bar": "missed, with an error in a change of 0.41 eV, against a bar of 0.30 and 0.82 for predicting no change", "least_change_taken_as_resolved": "0.45 eV"}}}, "warnings": ["Nothing tests how far the two crystals would react in time, or whether this interface could be grown. Other faces, endings or oxygen contents can give very different values."], "substrate": {"formula": "NbPd3", "space_group": "I4/mmm", "lattice_lengths_A": [3.896, 3.896, 7.995], "face": "(001)", "cells_in_the_ending": 1, "outer_planes_before_relaxing": "Pd₂, NbPd at 2.0 Å", "on_the_relaxed_bare_face": "each element's outermost atom lies at a depth of 0.0 Å for Pd and 1.9 Å for Nb", "bare_work_function_eV": 4.4}, "film": {"formula": "LaS", "space_group": "Fm-3m", "lattice_lengths_A": [5.866, 5.866, 5.866], "face": "(100)", "cells_in_the_ending": 1, "outer_planes_before_relaxing": "LaS, LaS at 2.9 Å", "on_the_relaxed_bare_face": "each element's outermost atom lies at a depth of 0.0 Å for S and 0.3 Å for La", "note": "The lattice lengths are the unstrained crystal's, and the bare levels the strained film's.", "bare_work_function_eV": 2.02}, "fit": "8 cells of LaS(100) on 9 of NbPd₃(001), with [010] along [100], in 136.6 Å² and 172 atoms; the film is strained by −0.4% and −0.4% in the plane and +0.3% along its normal", "values": {"work_of_separation_J_per_m2": 2.03, "shortest_distance_across_A": 2.6, "contact_potential_eV": -2.38}, "standard_errors": {}, "definitions": {"work_of_separation_J_per_m2": "The energy to part the interface into two relaxed slabs, with the film still strained.", "shortest_distance_across_A": "The shortest distance between an atom of the substrate and one of the film.", "contact_potential_eV": "The film's work function less the substrate's, on the bare faces that join."}, "search": ["the learned potential PET-MAD, with D3's dispersion, relaxed 32 placings of 2 pairs of endings, and has a work of separation of 2.24 J/m² for this one", "NbPd₃ ends, before relaxing and in one cell of its face, in Pd₂, NbPd at 2.0 Å", "LaS ends, before relaxing and in one cell of its face, in LaS, LaS at 2.9 Å"], "other_endings": ["in the same DFT with NbPd₃ ending in NbPd, Pd₂ at 2.0 Å, which ranks 0.17 J/m² behind: contact potential −2.73 eV and work of separation 1.85 J/m², with a bare work function of 4.75 eV for NbPd₃ and S–Pd nearest across (its joined cell's furthest atom, of Pd, moved 0.40 Å)"], "bonding": "shortest distance across 2.60 Å (La–Pd, the film's atom first); contacts within 1.17 times their covalent radii and 0.7 Å of both atoms' shortest: La–Pd 13.2 per nm² at 2.60–3.08 Å, S–Pd 5.9 per nm² at 2.69–2.80 Å", "structure": {"cell_A": [[11.689, 0.0, 0.0], [0.0, 11.689, 0.0], [0.0, 0.0, 34.56]], "symbols": "Nb Pd Pd Pd Nb Pd Pd Pd Nb Pd Pd Pd Nb Pd Pd Pd Nb Pd Pd Pd Nb Pd Pd Pd Nb Pd Pd Pd Nb Pd Pd Pd Nb Pd Pd Pd Nb Pd Pd Pd Nb Pd Pd Pd Nb Pd Pd Pd Nb Pd Pd Pd Nb Pd Pd Pd Nb Pd Pd Pd Nb Pd Pd Pd Nb Pd Pd Pd Nb Pd Pd Pd Nb Pd Pd Pd Nb Pd Pd Pd Nb Pd Pd Pd Nb Pd Pd Pd Nb Pd Pd Pd Nb Pd Pd Pd Nb Pd Pd Pd Nb Pd Pd Pd Nb Pd Pd Pd La S La S La S La S La S La S La S La S La S La S La S La S La S La S La S La S La S La S La S La S La S La S La S La S La S La S La S La S La S La S La S La S", "substrate_atoms": 108, "positions_from_the_learned_potential_A": [[1.95, 1.95, 6.56], [11.69, 0.0, 6.5], [1.95, 0.0, 8.48], [0.0, 1.95, 8.48], [11.68, 0.0, 10.52], [1.95, 1.95, 10.48], [0.0, 1.98, 12.51], [1.96, 0.01, 12.49], [1.91, 1.99, 14.53], [11.69, 0.04, 14.46], [1.94, 11.65, 16.36], [0.0, 1.87, 16.61], [1.95, 5.85, 6.56], [11.69, 3.9, 6.5], [1.95, 3.9, 8.48], [0.0, 5.85, 8.48], [11.68, 3.9, 10.52], [1.95, 5.85, 10.48], [0.0, 5.82, 12.51], [1.92, 3.9, 12.51], [1.91, 5.81, 14.53], [11.69, 3.9, 14.77], [2.03, 3.9, 16.61], [11.69, 5.93, 16.62], [1.95, 9.74, 6.56], [11.69, 7.8, 6.5], [1.95, 7.79, 8.48], [0.0, 9.74, 8.48], [11.68, 7.79, 10.52], [1.95, 9.74, 10.48], [0.0, 9.74, 12.49], [1.96, 7.78, 12.49], [2.0, 9.74, 14.41], [11.69, 7.75, 14.47], [1.94, 7.83, 16.36], [0.0, 9.74, 16.25], [5.84, 1.95, 6.56], [3.89, 0.0, 6.5], [5.85, 0.0, 8.48], [3.9, 1.95, 8.48], [3.89, 0.0, 10.52], [5.84, 1.95, 10.48], [3.89, 1.94, 12.49], [5.84, 11.68, 12.48], [5.84, 1.89, 14.41], [3.92, 11.66, 14.53], [5.84, 0.01, 16.54], [3.93, 1.96, 16.36], [5.84, 5.85, 6.56], [3.89, 3.9, 6.5], [5.85, 3.9, 8.48], [3.9, 5.85, 8.48], [3.89, 3.9, 10.52], [5.84, 5.85, 10.48], [3.89, 5.85, 12.49], [5.84, 3.9, 12.49], [5.85, 5.9, 14.41], [3.85, 3.9, 14.46], [5.85, 3.89, 16.25], [3.94, 5.84, 16.36], [5.84, 9.74, 6.56], [3.89, 7.8, 6.5], [5.85, 7.79, 8.48], [3.9, 9.74, 8.48], [3.89, 7.79, 10.52], [5.84, 9.74, 10.48], [3.91, 9.74, 12.49], [5.85, 7.81, 12.48], [5.84, 9.74, 14.62], [3.92, 7.82, 14.53], [5.85, 7.78, 16.54], [3.89, 9.74, 16.54], [9.74, 1.95, 6.56], [7.79, 0.0, 6.5], [9.74, 0.0, 8.48], [7.79, 1.95, 8.48], [7.79, 0.0, 10.52], [9.74, 1.95, 10.48], [7.81, 1.94, 12.49], [9.73, 0.01, 12.49], [9.78, 1.99, 14.53], [7.76, 11.66, 14.53], [9.75, 11.65, 16.36], [7.76, 1.95, 16.36], [9.74, 5.85, 6.56], [7.79, 3.9, 6.5], [9.74, 3.9, 8.48], [7.79, 5.85, 8.48], [7.79, 3.9, 10.52], [9.74, 5.85, 10.48], [7.8, 5.85, 12.49], [9.77, 3.9, 12.51], [9.78, 5.81, 14.53], [7.83, 3.9, 14.47], [9.66, 3.9, 16.61], [7.75, 5.84, 16.36], [9.74, 9.74, 6.56], [7.79, 7.8, 6.5], [9.74, 7.79, 8.48], [7.79, 9.74, 8.48], [7.79, 7.79, 10.52], [9.74, 9.74, 10.48], [7.78, 9.74, 12.48], [9.73, 7.78, 12.49], [9.68, 9.74, 14.41], [7.77, 7.82, 14.53], [9.75, 7.83, 16.36], [7.8, 9.74, 16.54], [5.85, 0.96, 27.81], [5.85, 3.89, 28.06], [5.85, 3.88, 25.01], [5.85, 0.96, 25.0], [5.85, 0.96, 22.11], [5.85, 3.89, 21.98], [5.85, 3.89, 18.89], [5.85, 0.96, 19.24], [0.01, 0.96, 27.81], [0.01, 3.89, 28.06], [0.01, 3.88, 25.01], [0.01, 0.96, 25.0], [0.01, 0.96, 22.11], [0.0, 3.88, 22.0], [0.0, 3.88, 18.91], [0.0, 0.98, 19.23], [2.93, 9.73, 27.81], [2.93, 0.96, 28.06], [2.93, 0.96, 25.01], [2.93, 9.73, 25.0], [2.93, 9.73, 22.11], [2.93, 0.96, 21.97], [2.94, 0.95, 18.85], [2.92, 9.73, 19.24], [5.85, 6.81, 27.81], [5.85, 9.73, 28.06], [5.85, 9.73, 25.01], [5.85, 6.81, 25.0], [5.85, 6.81, 22.11], [5.85, 9.73, 21.97], [5.85, 9.73, 18.84], [5.85, 6.8, 19.24], [8.77, 9.73, 27.81], [8.77, 0.96, 28.06], [8.78, 0.96, 25.01], [8.77, 9.73, 25.0], [8.77, 9.73, 22.11], [8.77, 0.96, 21.97], [8.76, 0.96, 18.84], [8.77, 9.73, 19.25], [0.01, 6.81, 27.81], [0.01, 9.73, 28.06], [0.01, 9.73, 25.01], [0.01, 6.81, 25.0], [0.01, 6.81, 22.11], [0.0, 9.73, 21.98], [0.0, 9.73, 18.89], [0.0, 6.79, 19.23], [2.93, 3.89, 27.81], [2.93, 6.81, 28.06], [2.93, 6.81, 25.01], [2.93, 3.88, 25.0], [2.93, 3.88, 22.11], [2.93, 6.81, 21.97], [2.93, 6.81, 18.84], [2.91, 3.88, 19.23], [8.77, 3.89, 27.81], [8.77, 6.81, 28.06], [8.78, 6.81, 25.01], [8.77, 3.88, 25.0], [8.77, 3.89, 22.11], [8.77, 6.81, 21.97], [8.77, 6.81, 18.84], [8.79, 3.88, 19.23]], "relaxed_positions_A": [[1.95, 1.95, 6.56], [11.69, 0.0, 6.5], [1.95, 0.0, 8.48], [0.0, 1.95, 8.48], [11.68, 0.0, 10.52], [1.95, 1.95, 10.48], [-0.0, 1.98, 12.51], [1.95, 0.02, 12.49], [1.91, 1.99, 14.53], [11.69, 0.04, 14.46], [1.95, 11.66, 16.34], [-0.0, 1.85, 16.61], [1.95, 5.85, 6.56], [11.69, 3.9, 6.5], [1.95, 3.9, 8.48], [0.0, 5.85, 8.48], [11.68, 3.9, 10.52], [1.95, 5.85, 10.48], [-0.0, 5.82, 12.51], [1.92, 3.9, 12.51], [1.91, 5.81, 14.53], [11.69, 3.9, 14.79], [2.05, 3.9, 16.61], [11.69, 5.95, 16.61], [1.95, 9.74, 6.56], [11.69, 7.8, 6.5], [1.95, 7.79, 8.48], [0.0, 9.74, 8.48], [11.68, 7.79, 10.52], [1.95, 9.74, 10.48], [-0.0, 9.74, 12.49], [1.95, 7.78, 12.49], [1.99, 9.74, 14.4], [11.69, 7.76, 14.46], [1.95, 7.82, 16.34], [-0.0, 9.74, 16.24], [5.84, 1.95, 6.56], [3.89, 0.0, 6.5], [5.85, 0.0, 8.48], [3.9, 1.95, 8.48], [3.89, 0.0, 10.52], [5.84, 1.95, 10.48], [3.88, 1.94, 12.49], [5.84, 11.67, 12.49], [5.84, 1.91, 14.4], [3.94, 11.65, 14.54], [5.84, 0.03, 16.55], [3.92, 1.95, 16.34], [5.84, 5.85, 6.56], [3.89, 3.9, 6.5], [5.85, 3.9, 8.48], [3.9, 5.85, 8.48], [3.89, 3.9, 10.52], [5.84, 5.85, 10.48], [3.88, 5.85, 12.49], [5.84, 3.9, 12.49], [5.84, 5.89, 14.39], [3.86, 3.9, 14.46], [5.84, 3.9, 16.24], [3.92, 5.85, 16.34], [5.84, 9.74, 6.56], [3.89, 7.8, 6.5], [5.85, 7.79, 8.48], [3.9, 9.74, 8.48], [3.89, 7.79, 10.52], [5.84, 9.74, 10.48], [3.91, 9.74, 12.49], [5.84, 7.81, 12.49], [5.84, 9.74, 14.63], [3.93, 7.83, 14.54], [5.84, 7.77, 16.55], [3.87, 9.74, 16.55], [9.74, 1.95, 6.56], [7.79, 0.0, 6.5], [9.74, 0.0, 8.48], [7.79, 1.95, 8.48], [7.79, 0.0, 10.52], [9.74, 1.95, 10.48], [7.8, 1.94, 12.49], [9.73, 0.02, 12.49], [9.78, 1.99, 14.53], [7.75, 11.65, 14.54], [9.74, 11.66, 16.34], [7.76, 1.95, 16.34], [9.74, 5.85, 6.56], [7.79, 3.9, 6.5], [9.74, 3.9, 8.48], [7.79, 5.85, 8.48], [7.79, 3.9, 10.52], [9.74, 5.85, 10.48], [7.8, 5.85, 12.49], [9.77, 3.9, 12.51], [9.78, 5.81, 14.53], [7.83, 3.9, 14.46], [9.64, 3.9, 16.61], [7.76, 5.85, 16.34], [9.74, 9.74, 6.56], [7.79, 7.8, 6.5], [9.74, 7.79, 8.48], [7.79, 9.74, 8.48], [7.79, 7.79, 10.52], [9.74, 9.74, 10.48], [7.77, 9.74, 12.49], [9.73, 7.78, 12.49], [9.7, 9.74, 14.4], [7.75, 7.83, 14.54], [9.74, 7.82, 16.34], [7.82, 9.74, 16.55], [5.85, 0.96, 27.75], [5.85, 3.89, 28.0], [5.85, 3.89, 24.95], [5.85, 0.96, 24.94], [5.85, 0.97, 22.08], [5.85, 3.89, 21.92], [5.85, 3.89, 18.84], [5.85, 0.94, 19.18], [0.0, 0.96, 27.75], [0.0, 3.89, 28.0], [0.0, 3.89, 24.95], [0.0, 0.96, 24.94], [0.0, 0.97, 22.07], [0.0, 3.89, 21.95], [0.0, 3.89, 18.88], [0.0, 0.98, 19.17], [2.92, 9.73, 27.75], [2.92, 0.96, 28.0], [2.93, 0.96, 24.95], [2.92, 9.73, 24.94], [2.92, 9.73, 22.08], [2.93, 0.96, 21.92], [2.94, 0.95, 18.86], [2.95, 9.73, 19.19], [5.85, 6.81, 27.75], [5.85, 9.73, 28.0], [5.85, 9.73, 24.95], [5.85, 6.81, 24.94], [5.85, 6.81, 22.08], [5.85, 9.73, 21.93], [5.85, 9.73, 18.91], [5.85, 6.83, 19.19], [8.77, 9.73, 27.75], [8.77, 0.96, 28.0], [8.77, 0.96, 24.95], [8.77, 9.73, 24.94], [8.77, 9.73, 22.08], [8.77, 0.96, 21.92], [8.75, 0.95, 18.86], [8.74, 9.73, 19.19], [0.0, 6.81, 27.75], [0.0, 9.73, 28.0], [0.0, 9.73, 24.95], [0.0, 6.81, 24.94], [0.0, 6.8, 22.07], [0.0, 9.73, 21.92], [0.0, 9.73, 18.84], [0.0, 6.8, 19.17], [2.92, 3.89, 27.75], [2.92, 6.81, 28.0], [2.93, 6.81, 24.95], [2.92, 3.89, 24.94], [2.92, 3.89, 22.07], [2.92, 6.81, 21.92], [2.94, 6.83, 18.86], [2.91, 3.89, 19.17], [8.77, 3.89, 27.75], [8.77, 6.81, 28.0], [8.77, 6.81, 24.95], [8.77, 3.89, 24.94], [8.78, 3.89, 22.07], [8.77, 6.81, 21.92], [8.75, 6.83, 18.86], [8.78, 3.89, 19.17]], "largest_force_eV_per_A": 0.039}, "run_times": ["structure search with the learned potential PET-MAD and D3 (172 atoms): 284 s on 16 vCPUs (AMD EPYC).", "r²SCAN+rVV10 relaxation of a slab in our DFT code, 5 runs (64 to 172 atoms): 78 to 885 s each on 16 vCPUs (Intel Xeon).", "r²SCAN+rVV10 single point of a slab in our DFT code, 2 runs (172 atoms): 469 to 496 s each on 60 vCPUs (Intel Xeon).", "r²SCAN+rVV10 single point of a slab in our DFT code, 3 runs (64 to 108 atoms): 147 to 627 s each on 16 vCPUs (AMD EPYC, Intel Xeon)."]}